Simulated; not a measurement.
{"material": "amorphous In₇₇Ga₁₇Sn₆ oxide", "nominal_atomic_percent": {"Ga": 6.72, "In": 30.43, "O": 60.47, "Sn": 2.37}, "how_its_cells_were_made": "The learned potential PET-MAD-S 1.6 cooled 6 melts of about 101 atoms (starting temperature 2900 to 3700 K) at 64 to 250 K/ps, with its pressure corrected to DFT's, to 45% of their starting temperature, and then to 300 K in a few ps. VASP, in r²SCAN+rVV10 without spin, then relaxed each glass's atoms and volume at 0 K. Springs kept the hot anions from pairing. So fast a quench leaves more disorder than a real glass has, and the composition may really crystallise or unmix.", "cell": "Number 4 of 6. One cell's values scatter about the glass's.", "atoms_in_the_cell": {"Ga": 7, "In": 31, "O": 61, "Sn": 2}, "structure": {"method": "A learned potential's quench, last relaxed in r²SCAN+rVV10 by our DFT code.", "cubic_cell_side_angstrom": 10.925, "positions_angstrom": {"Ga": [[0.29, 5.05, 4.51], [4.68, 5.37, 8.43], [9.8, 0.79, 6.75], [8.85, 1.07, 3.86], [9.08, 4.82, 6.94], [1.71, 4.18, 10.7], [10.91, 7.32, 0.37]], "In": [[8.44, 5.06, 9.77], [7.22, 9.44, 2.32], [4.17, 2.12, 9.4], [1.33, 1.75, 4.23], [9.38, 8.18, 4.53], [10.18, 3.28, 1.89], [4.61, 9.96, 0.56], [3.72, 9.99, 4.05], [9.64, 8.19, 7.97], [6.75, 10.6, 5.51], [3.09, 6.74, 6.26], [7.78, 10.08, 10.19], [7.0, 4.01, 4.25], [5.15, 7.17, 3.25], [5.15, 1.72, 3.29], [0.94, 6.24, 8.59], [10.31, 2.06, 9.78], [6.49, 6.96, 6.55], [7.0, 2.15, 8.26], [6.23, 7.34, 10.07], [10.59, 10.44, 1.51], [1.68, 9.92, 9.73], [3.38, 4.38, 3.9], [1.33, 3.37, 7.32], [2.49, 1.53, 1.24], [4.13, 2.17, 6.38], [7.45, 1.96, 0.68], [4.63, 9.64, 7.96], [5.24, 4.4, 0.76], [3.27, 7.0, 0.76], [1.41, 7.73, 3.49]], "O": [[3.91, 5.47, 2.11], [2.04, 5.86, 4.55], [4.53, 7.19, 7.78], [2.38, 3.14, 5.49], [7.07, 5.61, 0.34], [8.87, 9.47, 0.98], [9.04, 3.34, 0.08], [2.56, 9.79, 7.87], [7.98, 0.79, 6.86], [0.19, 0.17, 10.49], [4.05, 0.15, 2.27], [0.62, 3.63, 3.39], [5.73, 9.44, 9.71], [10.24, 1.35, 5.01], [0.79, 2.76, 0.55], [8.15, 8.23, 9.42], [8.46, 7.84, 6.3], [3.28, 0.5, 10.52], [5.04, 3.38, 4.74], [2.66, 5.27, 7.77], [4.9, 6.34, 5.17], [3.13, 8.72, 10.6], [1.09, 0.58, 2.48], [8.33, 10.2, 4.08], [7.7, 5.19, 5.81], [6.04, 9.07, 6.64], [0.28, 8.07, 9.61], [5.28, 0.89, 7.92], [4.89, 0.59, 5.08], [0.91, 7.56, 6.92], [9.69, 6.03, 8.3], [10.78, 1.89, 7.8], [0.61, 8.47, 1.61], [8.31, 1.07, 9.73], [5.05, 3.63, 7.84], [3.15, 2.52, 2.95], [7.25, 1.84, 4.24], [2.82, 8.53, 5.24], [4.52, 5.89, 10.27], [10.73, 4.5, 6.19], [8.09, 7.66, 3.0], [8.79, 4.33, 3.0], [8.51, 3.59, 8.21], [3.28, 8.12, 2.63], [6.56, 0.04, 0.96], [1.5, 6.02, 0.08], [5.72, 9.18, 3.81], [5.71, 8.09, 1.16], [2.2, 0.16, 5.27], [3.35, 3.39, 0.03], [2.72, 1.99, 7.97], [6.17, 2.98, 1.99], [0.64, 4.16, 9.2], [6.06, 2.78, 10.19], [0.25, 9.18, 4.5], [9.22, 1.35, 2.06], [6.44, 5.56, 2.94], [6.67, 5.94, 8.51], [9.63, 6.06, 0.59], [10.53, 6.54, 3.7], [10.51, 10.04, 7.21]], "Sn": [[1.32, 9.53, 6.24], [8.19, 5.97, 2.03]]}}, "density": {"method": "The volume that VASP's r²SCAN+rVV10 gave after the learned potential's quench.", "known_error": "It was 4% from the measured density (root mean square) in 45 oxide glasses and dense films.", "g_per_cm3": 6.7}, "thermal_conductivity": {"method": "Calculated by the harmonic theory of Allen and Feldman, in r²SCAN+rVV10 without spin, by our plane-wave PAW DFT code. That relaxed the cell's atoms again at its volume, to 0.003 eV/Å, and found its force constants by perturbation theory, at 500 eV and Γ. They were interpolated to 4×4×4 wavevectors, with the long-ranged forces of the Born charges. A mode's diffusivity sums its couplings to the others by the heat flux, and we gave that sum's delta function a Gaussian's standard deviation of 0.98 meV, which is four spacings of the lower half of the modes. The modes have Bose–Einstein statistics, and the structure is frozen at every temperature. Anharmonicity, the long free paths of sound waves, any electrons' heat and a film's interfaces are left out.", "known_error": "It usually reads low, and it failed its check on films. For about 55 bulk oxide glasses at room temperature, it gave a median 0.8 of the measured value, and 0.65 to 1.1 for eight in ten. About a quarter of those were measured as diffusivities, which we multiplied by our own heat capacities. For 19 oxide and nitride films the median was 0.8 too, but that range was 0.5 to 1.6, and it predicted the changes between one laboratory's films no better than assuming none. In–Zn and In–Ga–Zn oxides read 0.45 to 0.75, and no oxide of Hf or Zr could be checked. Other temperatures are nearly unchecked, and the cold values can be much lower still, as Si₃N₄'s was at 100 K.", "at_300_k_w_per_m_k": 0.829, "along_x_y_and_z_at_300_k_w_per_m_k": [0.862, 0.791, 0.835], "by_temperature_w_per_m_k": {"100 K": 0.479, "150 K": 0.623, "200 K": 0.719, "250 K": 0.785, "300 K": 0.829, "400 K": 0.883, "500 K": 0.912, "600 K": 0.929}}, "dielectric_response": {"method": "Perturbation theory in r²SCAN+rVV10 by our DFT code, on a shifted 2×2×2 mesh, with the ions' part from the harmonic modes at Γ. One soft mode can dominate that part in a cell.", "known_error": "These weren't themselves checked against measurements. In 356 oxide cells both constants were a median 2% above those of a method in VASP, whose static constant erred by about 25% against measured oxides. That one was 1.6 to 1.8 times too high for five of nine films with much La or Zr, and only 0.4 to 0.6 of the four highest measured constants, those of Nb₂O₅, SrTa₂O₆, LaLuO₃ and a bismuth borate.", "electronic_dielectric_constant": 4.36, "static_dielectric_constant": 16.4, "mean_born_charges_e": {"Ga": 2.92, "In": 3.29, "O": -2.14, "Sn": 3.99}}, "notes_on_the_results": {"remarks": ["2 of the 6 melts showed Bragg peaks at first, and ended amorphous only when cooled again, faster."]}, "run_times": ["r²SCAN+rVV10 relaxation, perturbation theory with a field and Allen–Feldman sums in our DFT code (101 atoms): 727 s on 16 vCPUs (AMD EPYC)."]}